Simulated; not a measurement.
{"material": "amorphous Si₈₀Ba₂₀ oxynitride with 68% N", "family": "silicate glasses and oxynitrides", "design": {"base": "Si", "second": "Ba", "second_percent": 20, "third": null, "third_percent": 0, "fourth": null, "fourth_percent": 0, "nitrogen": 68}, "nominal_atomic_percent": {"Ba": 8.54, "N": 38.98, "O": 18.34, "Si": 34.14}, "method": "One cell of this glass, which learned potentials quenched from the melt and DFT then relaxed. One cell's values scatter about the glass's. Springs kept the hot anions from pairing. So fast a quench leaves more disorder than a real glass has, and the composition may really crystallise or unmix. VASP then calculated the cells in r²SCAN+rVV10 at one k-point, without spin. A cell counts as relaxed if no force is over 0.15 eV/Å. A learned potential proposes how the ions follow a strain or a field, and directions in which it slides are pinned. That can leave one cell's modulus a fifth too high. The moduli are Voigt's averages, an upper bound. Neighbours are counted within 1.32 times the cation's usual distance to its three nearest anions, and their means are over the cations. The mean bond length averages each kind of bond's median. The formation energy is from the elements' crystals and molecules, whose runs had their own cutoff and k-meshes, with no correction. The electrons' responses are plain r²SCAN's. The spectrum is of independent electrons on a finer mesh, with the empty bands raised by HSE06's shift. Tauc's line is fitted where α is 30,000 to 200,000 per cm, and no gap is given where it ends well below the cells' lowest transitions. The index is at 633 nm, from ε∞ in a finite field, with that spectrum's dispersion.", "check_against_measurements": {"summary": "Against measurements on dense films and bulk glasses of oxides and oxynitrides, this method's mean error, and its root-mean-square error in a change, were: density 1% low and 5% (45 cases); Young's modulus 18% low and 21% (29 cases); index 1% high and 3% (34 cases); dielectric constant κ 3% low and 37% (76 cases); Tauc gap 13% low and 23% (31 cases, and 1 with no value). Over amorphous materials of all sorts, they were 1% high and 2% for 50 bond lengths, and 1% high and 13% for 53 coordination numbers. No formation energy or thermal conductivity was compared.", "properties": {"density": {"bar": "met", "least_change_taken_as_resolved": "12%"}, "Young's modulus": {"bar": "missed, with an error in a change of 21% (23% among films), against a bar of 11% and 64% for predicting no change", "least_change_taken_as_resolved": "26%"}, "refractive index": {"bar": "missed, with an error in a change of 4.1% among films, against a bar of 3.5% and 19% for predicting no change", "least_change_taken_as_resolved": "7%"}, "dielectric constant κ": {"bar": "missed, with an error in a change of 37% (45% among films), against a bar of 15% and 90% for predicting no change", "least_change_taken_as_resolved": "45%"}, "Tauc gap": {"bar": "missed, with an error in a change of 23%, against a bar of 9% and 39% for predicting no change", "least_change_taken_as_resolved": "26%"}, "mean bond length": {"bar": "missed, with an error in a change of 2.7% among films, against a bar of 2% and 22% for predicting no change", "least_change_taken_as_resolved": "4%"}, "mean coordination number": {"bar": "missed, with an error in a change of 13% (15% among films), against a bar of 10% and 69% for predicting no change", "least_change_taken_as_resolved": "17%"}}}, "atoms_in_the_cell": {"Ba": 9, "N": 40, "O": 19, "Si": 35}, "density_g_per_cm3": 3.407, "youngs_modulus_gpa": 117.308, "mean_coordination": 4.705, "mean_bond_length_angstrom": 2.111, "formation_energy_ev_per_atom": -1.696, "static_dielectric_constant": 9.392, "refractive_index": 1.853, "tauc_gap_ev": 4.035, "bulk_modulus_gpa": 75.866, "shear_modulus_gpa": 47.214, "electronic_dielectric_constant": 3.333, "hse06_gap_between_levels_at_gamma_ev": 3.549, "failures": [], "structure_from_the_learned_potential": {"cubic_cell_side_angstrom": 11.464, "positions_angstrom": {"Ba": [[5.267, 9.726, 6.504], [9.297, 1.736, 3.341], [0.902, 1.204, 0.001], [0.747, 3.947, 5.52], [5.298, 2.635, 2.008], [10.964, 6.643, 2.278], [3.172, 6.712, 4.344], [5.471, 5.447, 7.853], [3.359, 9.23, 10.184]], "N": [[5.939, 9.822, 9.281], [10.277, 7.709, 7.287], [5.094, 10.176, 2.556], [2.644, 8.993, 6.379], [3.374, 7.998, 1.161], [8.741, 3.386, 10.002], [2.169, 0.957, 6.287], [7.927, 7.918, 5.645], [7.418, 6.082, 1.068], [3.424, 2.535, 4.284], [7.514, 3.722, 3.217], [2.737, 9.399, 3.711], [8.462, 9.641, 8.289], [6.586, 0.471, 7.55], [3.133, 6.981, 8.481], [5.449, 7.294, 2.463], [7.399, 0.241, 1.736], [7.931, 0.341, 10.068], [6.622, 2.297, 11.399], [0.382, 6.06, 9.441], [10.304, 6.035, 5.092], [4.747, 2.211, 6.363], [7.722, 8.882, 2.784], [9.507, 1.583, 0.11], [8.311, 6.323, 3.306], [6.509, 2.814, 8.43], [9.358, 9.861, 5.521], [9.26, 1.609, 8.081], [9.561, 4.292, 1.412], [11.36, 3.465, 10.838], [1.199, 6.462, 6.899], [3.778, 1.278, 8.655], [0.556, 10.596, 4.918], [0.891, 8.63, 8.689], [0.869, 1.749, 3.712], [2.394, 2.916, 1.606], [10.99, 10.907, 7.556], [10.751, 1.155, 5.771], [1.695, 11.202, 9.235], [7.751, 2.495, 5.716]], "O": [[9.931, 7.867, 9.915], [8.151, 9.289, 10.968], [7.115, 10.601, 4.338], [10.641, 10.304, 10.061], [1.533, 5.312, 0.429], [4.888, 5.974, 11.464], [5.748, 9.012, 0.378], [3.071, 0.53, 2.546], [3.608, 5.256, 2.088], [1.308, 5.092, 3.105], [0.671, 1.909, 8.129], [6.544, 4.794, 10.122], [3.343, 4.67, 6.1], [7.726, 5.206, 5.716], [0.609, 8.001, 4.872], [4.287, 11.437, 4.772], [5.579, 4.308, 4.898], [2.13, 4.429, 9.316], [6.661, 7.289, 10.096]], "Si": [[7.186, 7.248, 2.391], [0.875, 0.809, 5.085], [6.817, 10.458, 2.658], [6.63, 8.894, 10.491], [0.862, 4.724, 10.455], [8.211, 4.888, 2.209], [11.082, 7.448, 8.858], [3.686, 10.696, 3.381], [9.787, 3.393, 11.456], [5.219, 1.68, 7.943], [7.171, 10.889, 8.805], [2.353, 1.996, 2.994], [1.683, 9.33, 4.996], [2.08, 7.95, 7.524], [8.101, 9.258, 4.483], [7.211, 3.834, 4.889], [2.104, 4.54, 1.788], [10.789, 1.184, 7.499], [1.849, 5.838, 8.499], [7.708, 0.997, 0.262], [11.268, 7.035, 6.009], [8.636, 6.353, 5.001], [2.205, 0.953, 8.14], [9.298, 9.372, 9.822], [7.047, 3.235, 10.064], [4.257, 3.55, 5.418], [10.669, 10.817, 5.901], [8.983, 8.773, 6.875], [9.048, 1.661, 9.813], [0.381, 10.261, 8.858], [6.48, 6.038, 11.136], [4.794, 8.745, 1.711], [4.229, 6.559, 1.345], [7.665, 1.929, 7.27], [3.636, 1.283, 5.494]]}}, "structure_relaxed_by_dft": {"cubic_cell_side_angstrom": 11.454, "positions_angstrom": {"Ba": [[5.249, 9.706, 6.477], [9.296, 1.733, 3.31], [0.887, 1.172, 0.036], [0.709, 3.921, 5.531], [5.272, 2.694, 1.965], [10.945, 6.666, 2.268], [3.174, 6.69, 4.389], [5.547, 5.482, 7.796], [3.359, 9.291, 10.176]], "N": [[5.93, 9.815, 9.274], [10.278, 7.686, 7.277], [5.097, 10.181, 2.555], [2.626, 9.023, 6.371], [3.367, 8.007, 1.151], [8.74, 3.389, 10.005], [2.148, 0.963, 6.265], [7.899, 7.887, 5.647], [7.397, 6.073, 1.07], [3.418, 2.548, 4.277], [7.515, 3.707, 3.208], [2.737, 9.401, 3.696], [8.452, 9.61, 8.282], [6.588, 0.46, 7.532], [3.166, 7.0, 8.452], [5.428, 7.288, 2.483], [7.434, 0.244, 1.753], [7.942, 0.329, 10.051], [6.638, 2.288, 11.393], [0.407, 6.048, 9.417], [10.296, 6.023, 5.08], [4.744, 2.208, 6.359], [7.702, 8.868, 2.795], [9.509, 1.581, 0.11], [8.294, 6.307, 3.309], [6.508, 2.799, 8.42], [9.342, 9.828, 5.52], [9.254, 1.634, 8.069], [9.566, 4.303, 1.405], [11.373, 3.447, 10.823], [1.225, 6.454, 6.883], [3.775, 1.229, 8.639], [0.527, 10.581, 4.878], [0.891, 8.624, 8.679], [0.861, 1.74, 3.684], [2.387, 2.924, 1.594], [10.969, 10.9, 7.542], [10.727, 1.151, 5.751], [1.656, 11.217, 9.24], [7.753, 2.47, 5.698]], "O": [[9.915, 7.832, 9.902], [8.138, 9.259, 10.966], [7.102, 10.592, 4.353], [10.626, 10.265, 10.062], [1.519, 5.323, 0.435], [4.865, 5.933, 0.034], [5.745, 9.02, 0.389], [3.076, 0.543, 2.529], [3.578, 5.259, 2.123], [1.273, 5.082, 3.117], [0.663, 1.915, 8.101], [6.506, 4.776, 10.111], [3.351, 4.677, 6.119], [7.738, 5.171, 5.728], [0.619, 7.984, 4.864], [4.274, 11.429, 4.774], [5.582, 4.314, 4.903], [2.168, 4.431, 9.314], [6.622, 7.275, 10.085]], "Si": [[7.166, 7.23, 2.398], [0.859, 0.803, 5.057], [6.815, 10.459, 2.66], [6.611, 8.879, 10.486], [0.876, 4.72, 10.44], [8.206, 4.879, 2.2], [11.079, 7.432, 8.848], [3.688, 10.701, 3.372], [9.8, 3.396, 11.443], [5.218, 1.658, 7.931], [7.169, 10.873, 8.789], [2.35, 2.009, 2.986], [1.671, 9.331, 4.973], [2.082, 7.961, 7.512], [8.082, 9.238, 4.489], [7.209, 3.814, 4.878], [2.077, 4.542, 1.795], [10.77, 1.185, 7.48], [1.894, 5.839, 8.484], [7.716, 0.983, 0.258], [11.271, 7.015, 6.0], [8.628, 6.332, 5.001], [2.186, 0.951, 8.119], [9.28, 9.338, 9.814], [7.044, 3.227, 10.048], [4.254, 3.549, 5.421], [10.642, 10.805, 5.884], [8.975, 8.735, 6.875], [9.053, 1.662, 9.803], [0.366, 10.25, 8.848], [6.451, 6.02, 11.128], [4.788, 8.743, 1.718], [4.201, 6.556, 1.364], [7.665, 1.916, 7.261], [3.623, 1.291, 5.488]]}}, "run_times": ["melt and quench on the learned potential PET-MAD-S 1.6 (with VASP's single points, to correct its pressure), 6 runs (101 to 103 atoms): 7,009 to 13,855 s each on 4 vCPUs (AMD EPYC).", "r²SCAN+rVV10 relaxation in VASP, 6 runs (101 to 103 atoms): 303 to 1,878 s each on 16 vCPUs (AMD EPYC, Intel Xeon).", "r²SCAN response to a field in VASP, 4 runs (101 to 103 atoms): 1,448 to 1,922 s each on 16 vCPUs (AMD EPYC).", "r²SCAN+rVV10 force constants in VASP, 4 runs (101 to 103 atoms): 440 to 975 s each on 16 vCPUs (AMD EPYC, Intel Xeon).", "r²SCAN+rVV10 elastic constants in VASP, 6 runs (101 to 103 atoms): 697 to 2,012 s each on 16 vCPUs (AMD EPYC, Intel Xeon).", "HSE06 levels in VASP, 4 runs (101 to 103 atoms): 208 to 264 s each on 16 vCPUs (AMD EPYC, Intel Xeon).", "r²SCAN optical spectrum in VASP, 4 runs (101 to 103 atoms): 630 to 1,021 s each on 16 vCPUs (AMD EPYC)."]}